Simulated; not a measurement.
{"formula": "C8H14F2O5", "space_group": "P-1", "property": "effective masses", "method": {"name": "r²SCAN+rVV10 without spin–orbit coupling or phonons, as the bare bands' conductivity masses, averaged over each edge's carriers at 300 K", "program": "The DFT code and BoltzTraP2 26.3.1"}, "notes": ["A carrier's mass is the harmonic mean over directions.", "The distance to the next band is the least at one k-point, among the states within 0.1 eV of the edge.", "A density-of-states mass gives the effective density of states at 300 K, and can lie under the conductivity mass where a band isn't parabolic.", "Values are capped at 50 mₑ. A heavier mass is only rough, and the interpolation's noise can make it far too light.", "Coordinates of k are in the reciprocal axes of the conventional cell.", "The remaining notes are on the crystal's structure and ground state.", "In a crystal of molecules, the gap in r²SCAN+rVV10 was typically 35 to 45% narrower than by G₀W₀ in our tests."], "caution": "Some of these results are doubtful; see the notes after them.", "structure": {"cell": {"a": 6.67, "b": 8.357, "c": 9.259, "alpha": 82.47, "beta": 71.98, "gamma": 78.32}, "sites": [["C", "2i", 0.0125, 0.3342, 0.2963], ["C", "2i", 0.0514, 0.7277, 0.5387], ["C", "2i", 0.2633, 0.1723, 0.8744], ["C", "2i", 0.3381, 0.3188, 0.9098], ["C", "2i", 0.3579, 0.9285, 0.7195], ["C", "2i", 0.3613, 0.7167, 0.3282], ["C", "2i", 0.4435, 0.0589, 0.7707], ["C", "2i", 0.456, 0.4057, 0.7615], ["H", "2i", 0.0255, 0.4637, 0.284], ["H", "2i", 0.0596, 0.2936, 0.5198], ["H", "2i", 0.0551, 0.8594, 0.5273], ["H", "2i", 0.1039, 0.6826, 0.7589], ["H", "2i", 0.1676, 0.2659, 0.238], ["H", "2i", 0.1964, 0.4032, 0.9703], ["H", "2i", 0.249, 0.7717, 0.2627], ["H", "2i", 0.2512, 0.9863, 0.6513], ["H", "2i", 0.2657, 0.8643, 0.8212], ["H", "2i", 0.3496, 0.4521, 0.6904], ["H", "2i", 0.4434, 0.9984, 0.1657], ["H", "2i", 0.4573, 0.3752, 0.2796], ["H", "2i", 0.4877, 0.1801, 0.4689], ["H", "2i", 0.4915, 0.3487, 0.0497], ["O", "2i", 0.2623, 0.6417, 0.4658], ["O", "2i", 0.4536, 0.846, 0.3607], ["O", "2i", 0.4752, 0.2575, 1.0004], ["O", "2i", 0.4675, 0.4658, 0.199], ["O", "2i", 0.4709, 0.184, 0.367], ["F", "2i", 0.1038, 0.2305, 0.8057], ["F", "2i", 0.1725, 0.086, 0.0059]], "relaxed_in": "r²SCAN+rVV10", "starting_structure": "a measured one from the Crystallography Open Database"}, "values": {"electron_mass_mₑ": 4.0, "electron_masses_by_direction_mₑ": {"at 10° from the normal to the ab plane": 2.2, "at 10° from b": 5.4, "at 9° from a": 9.5}, "electron_density_of_states_mass_mₑ": 6.8, "effective_density_of_conduction_states_at_300_K_per_cm3": 4.5e+20, "conduction_bottom_at": "zone-boundary point k = (0, 0.5, 0.5)", "distance_to_the_next_conduction_band_eV": 0.02, "hole_mass_mₑ": 17, "hole_masses_by_direction_mₑ": {"at 12° from [1−10]": 9.6, "at 3° from [10−1]": 16, "at 16° from [111]": "over 50"}, "hole_density_of_states_mass_mₑ": 12, "effective_density_of_valence_states_at_300_K_per_cm3": 1.1e+21, "valence_top_at": "Γ", "distance_to_the_next_valence_band_eV": 0.0}, "ground_state": {"method": "r²SCAN+rVV10", "program": "dft", "energy_above_hull_meV_per_atom": 234, "magnetic_order": "none"}, "notes_on_the_results": {"notes": ["Holes, whose edge lies at Γ: 9.60 mₑ at 12° from [1−10], 16.5 at 3° from [10−1] and 100 at 16° from [111], with a harmonic mean of 17.1. Their density-of-states mass, with all bands and valleys, is 12.1 mₑ. At the edge's own wavevector, the next band lies 0.16 eV lower. Among the states within 0.1 eV of the edge, that vertical distance falls to zero.", "HSE06 puts the conduction bottom at zone-boundary point k = (0.5, 0, 0), so the electrons' masses may differ from these.", "The remaining notes are on the crystal's structure and ground state.", "Its volume ends 5% smaller than in the measured structure from which it began. The calculation leaves out thermal and zero-point expansion."], "on_the_method": {"known_error": "We have no test on crystals of molecules or on bands as narrow as its electrons' and holes', whose masses depend strongly on the functional, and whose real carriers often hop as small polarons."}}, "run_times": {"this_property": ["r²SCAN+rVV10 single point with band energies, 6 runs (58 atoms, 24 k-points): from 8 s (bands at 1 k-point) to 38 s (bands at 320 k-points) on 16 vCPUs (AMD EPYC), summing to 2.5 min.", "BoltzTraP2, band interpolation and Boltzmann transport (58 atoms, 8 bands, 585 irreducible k-points): 7 s on 4 vCPUs (Intel Xeon).", "Together these used 41 vCPU-minutes."]}}